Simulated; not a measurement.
{"formula": "Mn3(PO4)2", "space_group": "P2_1/c", "property": "orbital make-up of the electronic states", "method": {"name": "r²SCAN+U (U = 1.7 eV on Mn), with Löwdin's projections of the states", "program": "our DFT code", "known_error": "In our tests on eleven compounds of Cr to Ni, VASP's U, which acts on other orbitals than our DFT code's, gave the d states 1 to 9 points more of the valence edge, in one made the lowest empty state another band's, and moved the d states' centre up by up to 0.4 eV and the anion's p down by up to 0.6 in the five where those were compared, while another choice of orbitals often changes a share by 10 to 60% of itself."}, "notes": ["Our DFT code projects the states on free atoms' orbitals, made orthogonal by Löwdin's method, and our own script averages over energy, so counts and shares are approximate.", "A shell's centre is the mean energy of the middle 80% of its filled states, over all its element's atoms, and its marks are the means around their 10% and 90% points. Its count includes its share of the bonds, so a formally empty shell has one too.", "What a shell has below the lowest energy that is counted, as in the 2s bands of N, O and F, is left out, so its count can be short.", "Energies are from the valence-band top, and states are counted down to −12 eV. A shell may have gaps between its marks, so its centre is a mean and needn't be a level. Weight in a distant band can pull a mark far out, and the centre too.", "The U lowers the filled states of the shell that it acts on and raises the empty ones, so these figures depend on its size.", "The shares of the highest filled and the lowest empty state are means over any states that are degenerate with them. Those within 0.3 eV can differ, since a flatter band nearby can outweigh that state.", "The remaining notes are on the crystal's structure and ground state.", "In our tests on oxides of divalent Mn or Ni, the gap in r²SCAN with a U was mostly too narrow, by up to 1.8 eV.", "r²SCAN+U can choose the wrong magnetic order, or give one to a crystal that really has none."], "caution": "Some of these results are doubtful; see the notes after them.", "structure": {"cell": {"a": 5.254, "b": 6.685, "c": 9.979, "beta": 116.33}, "sites": [["Mn", "2a", 0, 0, 0], ["Mn", "4e", 0.2848, 0.1574, 0.3732], ["P", "4e", 0.3438, 0.6665, 0.3067], ["O", "4e", 0.1319, 0.7089, 0.1434], ["O", "4e", 0.2371, 0.0151, 0.8626], ["O", "4e", 0.3573, 0.1281, 0.1829], ["O", "4e", 0.3679, 0.6562, 0.9108]], "relaxed_in": "r²SCAN+U (U = 1.7 eV on Mn)", "starting_structure": "a measured one from the Crystallography Open Database"}, "values": {"filled_shells": {"Mn 3d": {"electrons_per_atom": 5.2, "centre_eV": -2.36, "lower_mark_eV": -5.0, "upper_mark_eV": -0.6}, "P 3p": {"electrons_per_atom": 1.0, "centre_eV": -6.37, "lower_mark_eV": -7.2, "upper_mark_eV": -3.4}, "O 2p": {"electrons_per_atom": 5.1, "centre_eV": -4.15, "lower_mark_eV": -7.4, "upper_mark_eV": -1.5}}, "shares_within_0.3_eV_of_the_valence_band_top_percent": {"Mn 3d": 52, "O 2p": 44, "P 3p": 1, "the rest": 4}, "shares_within_0.3_eV_of_the_conduction_band_bottom_percent": {"Mn 3d": 6, "O 2p": 2, "the rest": 91}, "shares_of_the_highest_filled_state_percent": {"Mn 3d": 49, "O 2p": 48, "P 3p": 1, "the rest": 3}, "shares_of_the_lowest_empty_state_percent": {"Mn 3d": 5, "O 2p": 1, "the rest": 95}, "other_spins_edge_below_the_valence_band_top_eV": 0.28, "other_spins_edge_above_the_conduction_band_bottom_eV": 0.31, "top_and_bottom_have_opposite_spins": false}, "ground_state": {"method": "r²SCAN+U", "program": "our DFT code", "energy_above_hull_meV_per_atom": 0, "magnetic_order": "ferrimagnetic", "kind_of_order_is_decided_in_this_method": false}, "notes_on_the_results": {"notes": ["The rest of the states lies in shells that aren't named, such as most elements' outer s, or in no orbital, as between the atoms. At the conduction-band bottom it is so large that the named shells are a poor description. Most metals' empty p shells aren't projected on, so their neighbours' counts and shares take in part of that weight.", "The remaining notes are on the crystal's structure and ground state.", "The magnetic order is undecided, since the lowest states are too close to rank with confidence.", "The gap depends on the order: in r²SCAN+U and on the same k-points, another state, with opposed spins and no net moment, has a gap that is 0.24 eV wider."]}, "run_times": {"this_property": ["Our DFT code, r²SCAN+U single point with density of states (26 atoms, 60 k-points, 693-point k-mesh for the density of states, spin-polarised): 1.7 min on 16 vCPUs (AMD EPYC)."]}}